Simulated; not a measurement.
{"formula": "Rb4CdBr6", "space_group": "R-3c", "property": "surface energy and band edges", "of": {"face": "(1 0 -1 1)", "terminations": ["Br, with 2 Rb at 0.38 Å beneath it as cut", "Rb, with Br at 0.53 Å beneath it as cut"]}, "method": {"name": "r²SCAN+rVV10 on a slab, with HSE06 for the band edges that are marked so", "program": "dft", "known_error": "In our tests on ten faces, ionisation energies were on average 0.4 eV off in HSE06 and 0.8 in r²SCAN, and up to 1.1 and 1.7 too low (MgO), and seven faces' affinities 0.3 and 0.4 eV off on average, and up to 0.9 and 1.2; the surface energy is untested."}, "notes": ["The band edges are the crystal's own, and leave out the face's states in the gap, which either side may hold.", "The cut breaks 14.2 Rb–Br (3.34 to 3.59 Å) and 1.2 Cd–Br (2.81 Å) bonds per nm², for the two new faces together.", "The slab's two sides differ, so its energy and stress are their means, and any pair of numbers is in the order of the terminations.", "The slab is bare and stoichiometric. A learned potential (PET-OMat) chose its cut and starting positions, from which r²SCAN+rVV10 relaxed it, with its middle held. A reconstruction may have been missed.", "The remaining notes are on the crystal's structure and ground state.", "The gap of a halide in r²SCAN+rVV10 is typically 25 to 35% too narrow, by our tests."], "structure": {"cell": {"a": 12.919, "c": 16.189}, "sites": [["Rb", "6a", 0, 0, 0.25], ["Rb", "18e", 0.3773, 0, 0.25], ["Cd", "6b", 0, 0, 0], ["Br", "36f", 0.0304, 0.1908, 0.4]], "relaxed_in": "r²SCAN+rVV10", "starting_structure": "a measured one from the Crystallography Open Database", "slab": {"atoms": 66, "thickness_A": 27.6, "surface_cell": {"a": 9.21, "b": 9.21, "gamma": 90.9}}}, "values": {"mean_surface_energy_J_per_m2": 0.27, "ionisation_energy_eV": [5.83, 6.33], "electron_affinity_eV": [1.98, 2.48], "ionisation_energy_hse06_eV": [6.26, 6.75], "electron_affinity_hse06_eV": [1.77, 2.26], "filled_surface_states_above_valence_top_eV": 0.27, "mean_tensile_surface_stress_averaged_over_directions_N_per_m": 0.1, "outer_atoms_move_out_from_slab_middle_A": [{"Br": -0.04}, {"Rb": -0.22}]}, "ground_state": {"method": "r²SCAN+rVV10", "program": "dft", "energy_above_hull_meV_per_atom": 0, "magnetic_order": "none"}, "notes_on_the_results": {"notes": ["Another cut of this face gives 0.33 J/m², as the mean of its two sides.", "Another cut of this face gives 0.36 J/m²."]}, "run_times": {"this_property": ["The learned potential PET-OMat, first guess at the structure, which DFT may not use (22 atoms): 8 s on 4 vCPUs (AMD EPYC).", "The learned potential PET-OMat, screening and relaxations of candidate slabs, 4 runs: from 86 s (at most 128 atoms, 1 face) to 12 min (at most 128 atoms, 13 faces) on 16 vCPUs, summing to 18 min.", "r²SCAN+rVV10 relaxation in a fixed cell, 14 runs (cell with vacuum): from 32 s (44 atoms, 4 k-points, 5 steps) to 2.1 min (132 atoms, 2 k-points, 6 steps) on 16 vCPUs (AMD EPYC), summing to 14 min.", "r²SCAN+rVV10 single point, 26 runs: from 12 s (44 atoms, 2 k-points, cell with vacuum) to 2.3 min (132 atoms, 6 k-points, cell with vacuum) on 16 vCPUs (AMD EPYC), summing to 18 min.", "r²SCAN+rVV10 single point, 3 runs (22 atoms): from 18 s (3×3×3 k-mesh) to 33 s (24 k-points) on 4 vCPUs (AMD EPYC), summing to 78 s.", "r²SCAN+rVV10 single point with band energies, 7 runs (cell with vacuum): from 68 s (66 atoms, 6 k-points, bands at 14 k-points) to 4.5 min (132 atoms, 6 k-points, bands at 10 k-points) on 16 vCPUs (AMD EPYC), summing to 15 min.", "r²SCAN+rVV10 single point with band energies, 2 runs (22 atoms, bands at 1 k-point): 15 s (2×2×2 k-mesh) and 18 s (3×3×3 k-mesh) on 4 vCPUs (AMD EPYC).", "HSE06 single point (22 atoms, 2×2×2 k-mesh): 16 s on 16 vCPUs (AMD EPYC).", "HSE06 single point, 7 runs (cell with vacuum): from 42 s (44 atoms, 2 k-points) to 3.7 min (88 atoms, 2 k-points) on 16 vCPUs (AMD EPYC), summing to 11 min.", "Together these used 20 vCPU-hours.", "These runs were for 7 cuts of its faces together."]}}